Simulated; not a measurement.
{"formula": "Sc2Mg3Al2", "space_group": "Cmmm", "property": "plasma frequency and Fermi velocity", "method": {"name": "r²SCAN", "program": "The DFT code and BoltzTraP2 26.3.1", "known_error": "In our tests on 28 metals, its plasma frequencies missed the measured ones by 13% in the median and were mostly too high, most of all in the magnets Fe and FeSn, at 1.7 and 2.6 times the measured."}, "notes": ["BoltzTraP2 interpolated the bands from 1639 irreducible k-points. The sums over the Fermi surface are at 300 K, without spin–orbit coupling. The plasma frequency is Drude's, unscreened. All electrons are taken to have one mean free path λ, which isn't calculated. Correlations that make electrons heavier are left out."], "values": {"plasma_frequency_eV": 3.29, "rms_fermi_velocity_1e5_m_per_s": 4.33, "resistivity_times_mean_free_path_1e-16_ohm_m2": 21.3, "lowest_plasma_frequency_eV": 2.58, "highest_plasma_frequency_eV": 3.86, "resistivity_times_mean_free_path_along_best_axis_1e-16_ohm_m2": 15.5, "resistivity_times_mean_free_path_along_worst_axis_1e-16_ohm_m2": 37.3}, "structure": {"cell": {"a": 4.352, "b": 20.795, "c": 3.264}, "sites": [["Sc", "4i", 0, 0.1643, 0], ["Mg", "2a", 0, 0, 0], ["Mg", "4j", 0, 0.4217, 0.5], ["Al", "4j", 0, 0.2846, 0.5]], "relaxed_in": "r²SCAN", "starting_structure": "a calculated one from the Alexandria database"}, "ground_state": {"method": "r²SCAN", "program": "dft", "energy_above_hull_meV_per_atom": 27, "magnetic_order": "none"}, "notes_on_the_results": {"notes": ["The plasma frequency is 3.86 eV along c, 3.29 along a and 2.58 along b, with a root mean square of 3.29. On their own k-mesh, these sums have 0.47 states per eV and atom at the Fermi level.", "The resistivity times λ is 15.5 × 10⁻¹⁶ Ω m² along c, 20.1 along a and 37.3 along b, with a harmonic mean of 21.3."]}, "run_times": {"this_property": ["r²SCAN single point with band energies (7 atoms, 324 k-points, bands at 113 k-points): 12 s on 4 vCPUs (AMD EPYC).", "r²SCAN single point with band energies, 6 runs (7 atoms, 324 k-points): from 6 s (bands at 264 k-points) to 15 s (bands at 1,639 k-points) on 16 vCPUs, summing to 54 s.", "BoltzTraP2, band interpolation and Boltzmann transport, 4 runs (7 atoms, 6 bands): from 5 s (113 irreducible k-points) to 18 s (1,639 irreducible k-points) on 4 vCPUs (AMD EPYC), summing to 34 s.", "Together these used 17 vCPU-minutes."]}}